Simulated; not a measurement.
{"formula": "GaAlAs2", "space_group": "I-42d", "property": "point defect", "of": {"defect": "Mg on Ga's site"}, "method": {"name": "HSE06 supercell at one k-point, with the atoms held where r²SCAN left them after a search in PBEsol, and corrected for its size", "program": "VASP 6.6.1, with our DFT code for the band gap and the permittivities, and pydefect 0.10.1 for the correction"}, "notes": ["Charges from +1 to −1 were calculated, in a supercell of 48 atoms whose images lie 10.6 Å apart. There, at one mean-value k-point, away from Γ, VASP relaxed eight defect structures with PBEsol, and then, with r²SCAN, the best at each charge that the defect held. A relaxation stops, often at its first step in the second functional, once it is predicted to gain under 4 meV more in the first or 8 meV in the second, and that gain is counted. One that runs out of steps may have up to 50 meV left. The size correction (after Kumagai and Oba) uses a static permittivity of 11.7.", "Only the nearest neighbours are listed, so longer bonds may be left out.", "A shallow level's depth isn't the hybrid's own, since the model takes its mass and permittivity from the study in r²SCAN.", "The remaining notes are on the crystal's structure and ground state.", "The gap in r²SCAN is typically 20 to 30% too narrow, by our tests."], "caution": "Some of these results are doubtful; see the notes after them.", "values": {"host_band_gap_eV": 2.08, "stable_charges": [0, -1], "transition_levels": [{"charges": "0/-1", "above_valence_band_eV": 0.05, "below_conduction_band_eV": 2.03, "kind": "shallow acceptor"}]}, "structure": {"cell": {"a": 5.672, "c": 11.349}, "sites": [["Ga", "4a", 0, 0, 0], ["Al", "4b", 0, 0, 0.5], ["As", "8d", 0.2501, 0.25, 0.125]], "relaxed_in": "r²SCAN", "starting_structure": "a calculated one from the Alexandria database"}, "ground_state": {"method": "r²SCAN", "program": "our DFT code", "energy_above_hull_meV_per_atom": 4, "magnetic_order": "none"}, "notes_on_the_results": {"notes": ["VASP then ran HSE06 on two of the defect's structures and on the perfect cell, with the atoms held. Those are the states that were stable in r²SCAN or might become so, and the hybrid hasn't tested any other charge. The valence-band top is the perfect cell's highest level, moved by r²SCAN's step from its k-point to the true top, and the gap of 2.1 eV is HSE06's by our DFT code.", "As the Fermi level rises through the gap, the defect's charge goes from 0 to −1. (0/−1) is shallow: no deeper state of its hole was found, and a hydrogen-like model with a calculated band mass of 0.52 free-electron masses binds it by roughly 0.052 eV. No positive state was found to be stable in the gap.", "Counting from the valence-band top, the study from r²SCAN's energies, in the same gap, has (0/−1) shallow, about 0.052 eV from the valence-band top by a hydrogen-like model.", "At a charge of −1, it has 4 As at 2.54 Å, where Ga had 4 As at 2.46 Å.", "Another form of this crystal is 1 meV per atom lower, so this one may be unstable to a distortion that this supercell can't hold."], "on_the_method": {"known_error": "Only two deep acceptors' levels were checked, which were 0.06 and 0.13 eV deeper than measured."}}, "run_times": {"this_property": ["Our DFT code, r²SCAN single point (8 atoms, 75 k-points): 6 s on 4 vCPUs (AMD EPYC).", "Our DFT code, HSE06 single point with band energies (8 atoms, 75 k-points, bands at 3 k-points): 44 s on 16 vCPUs (AMD EPYC).", "Our DFT code, r²SCAN single point with band energies (8 atoms, 5×5×5 k-mesh, bands at 4 k-points): 7 s on 4 vCPUs (AMD EPYC).", "Our DFT code, r²SCAN DFPT Γ-point phonons, permittivity and Born charges with their ground state (8 atoms, 75 k-points, 7×7×7 k-mesh for the density and further k-points of its own for the field's response): 45 s on 16 vCPUs (AMD EPYC).", "pydefect, finite-size charge corrections, 8 runs: 1 to 3 s each on 4 vCPUs (AMD EPYC), summing to 17 s.", "Its runs, timed or not, include those on the perfect crystal, and the semilocal search for the defect's structures."]}}